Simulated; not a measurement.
{"film": "amorphous In–Zn oxide (In:Zn = 1:5)", "defect": "one or two trapped holes", "series": "Trapped holes in amorphous In–Zn oxide (In:Zn = 1:5), from site to site", "method": "Plane-wave PAW DFT in our DFT code, at the one k-point (¼, ¼, ¼) and at the film's own fixed lattice. r²SCAN found the structures, with the middle of a smooth cutoff at 330 eV in the searches and then at 540 eV. HSE06, DD-PBE0 and HISS are single points at those structures, at 510 eV. DD-PBE0 has 1/ε∞ = 0.253 of exact exchange, by the film's calculated ε∞, and HISS is a double range-separated hybrid. An even number of electrons was relaxed without spin, and then tested for a lower magnetic state in r²SCAN, but not in the hybrids. \"HSE06, relaxed\" is no single point, but has each structure converged again in HSE06. At each charge DFT relaxed starting structures about the site. Where a first round of those gave a form of the wanted sort, with an even number of electrons, a learned potential proposed more. The lowest form of that sort was taken, which needn't be the lowest in the cell. Where hops were searched, it then settled, step by step, into any lower minimum that it reaches with its charge kept, either over less than 0.2 eV or, if that minimum is no hop away, by a way no higher than its lowest hop. The film wasn't annealed about it. No atom comes or goes, and charge 0 is the perfect film. At +2 two O are bonded, as a peroxide. The first starts lay within about 3.5 Å of the chosen O, and were followed wherever they relaxed to. At +1 one hole is trapped, within 4.2 Å of the chosen O, and may lie on other atoms. A single hole counts as trapped if two atoms have at least 0.45 of its spin in r²SCAN, by Hirshfeld's moments. r²SCAN tends to spread a hole, and to distort the film too little about it. It may find none where a hybrid would, and the hybrids' single points may bind one too weakly. That, or a missed form, would make the correlation energy U too low. So a hole was also relaxed in HSE06 directly, with the metals pushed back from one O near the defect, and the spin set there. It began from r²SCAN's lowest minimum, or from the form with no hole, and r²SCAN's starts may include its result. In \"HSE06, relaxed\", levels and comparisons between sites take the lower of the two forms, unless that hole went over 4.2 Å away. Where it's over 0.1 eV the lower, those comparisons leave out the other methods' values that involve this charge, as a film's means always do. They leave out those values in every method where HSE06's hole didn't stay at the defect, and r²SCAN's lies over 0.2 eV above one that spread or went elsewhere. A formation energy has the Fermi level at the same method's conduction edge and has Kumagai and Oba's correction for a charge's images. A level (q/q′) is the Fermi level at which those charges' lowest forms tie. Unless they say otherwise, levels are counted from the same method's conduction edge in the perfect cell, with its atoms at rest, so a positive one is in the band. The valence edge is that cell's highest filled level, and a level under it means that the holes would rather be in the band. Two charges' forms may lie at different places, and what is calculated from both then includes the energy of that move. The edges are from a 2×2×2 mesh through Γ. Electrons that spread over more than a quarter of the atoms are the band's, and give no value. Atoms' charges and spins, lengths and harmonic wavenumbers are r²SCAN's, the last with all but the defect's own atoms held. A free energy adds the ideal gases, those atoms' modes and an O₂'s spin states, less the chosen O's three modes for each O of the film that those atoms include or replace, and no other change in the film's vibrations or edges. To see whether the glass itself had relaxed, each of r²SCAN's forms was undone and relaxed, which can miss a gain. A form one hop away wasn't, and may include one. It's the end of a hop that was recorded, and others may end lower. In, Ga and Zn count as bonded to O, F or N within 2.65, 2.35 and 2.5 Å, and to Cl within 0.35 more. Two anions are bonded within 2.1 Å, or 2.3 with Cl. A metal's count of O leaves out an added O₂. Its bond to O is broken or made if it passes that length by 0.15 Å on both sides. Coordinates are in Å from the middle of the defect's anions, or from the O that has most of a lone hole, as are a form's distances to the chosen site and to other forms. The film's change leaves out any atom that is added or taken out, with its bonds.", "film's_making": "The film is modelled by 6 cubic, periodic and stoichiometric cells of 150 atoms, with no surface and no hydrogen of their own. A learned potential cooled each from a melt, at 30 K/ps from 1,900 to 700 K, at no pressure. Most compositions were cooled more slowly, but those like this one then tend to crystallise. 2 more of this film's cells were dropped for beginning to crystallise. r²SCAN relaxed the cells to zero pressure, though a cube keeps a shear stress of about 1 GPa, and aged them: it put a vacancy (neutral, and +2) or a proton at each O, or a hydride beside each metal atom, relaxed, undid that and relaxed again, and kept any form that was over 0.04 eV lower with no O–O or metal–metal bond. A wider search can still find lower ones. A sputtered or ALD film isn't made so, and its structure may differ.", "known_errors": "At 30 sites of ten such defects in three compositions, r²SCAN's search was repeated with up to twice the starts and other random shakes. Of their 55 forms, 51 kept their energy within 0.05 eV. The other four differed by 0.3 to 0.5 eV (20 to 35% of r²SCAN's mean gap), two each way, so a search can miss a lower form. In cells four times as large, relaxed again in r²SCAN at the lower cutoff and with no new search, 55 formation energies moved by 0.13 eV, and 39 levels by 0.12 (root mean squares; both about 9% of that gap). Those of charged added O, of two holes and of two trapped electrons moved by up to 0.5. One lone hole spread further there. At the same structures, 16 r²SCAN levels differed in VASP by 0.04 eV, and 47 formation energies by 0.08 (root mean squares; 3 and 6% of that gap). From each method's conduction edge, 27 two-electron levels of added O, and of N, F or Cl in an O's place, lay on average 0.60 eV higher in r²SCAN than in the RPA with G₀W₀'s edge, and 0.42 higher in HSE06 (20 and 14% of G₀W₀'s gap). DD-PBE0's and HISS's differed from the RPA's by 2 and 4% of it (root mean squares).", "lab_check": "No energy or level of this defect in an amorphous film was compared with a measurement, so those and their trends with composition are unchecked. We found no sound measured energy of a peroxide of In, Ga or Zn. In crystals, the enthalpies of making Li₂O₂, SrO₂ and BaO₂ from their metals' oxides and O₂ were compared with measured ones, at 298 K and with r²SCAN's harmonic modes. HSE06's were too high by 0.29 eV for each added O (a root mean square; 49% of their size), which misses our bar of 0.2 eV, DD-PBE0's by 49%, HISS's by 41% and r²SCAN's by 27%. HSE06's changes between metals were off by 17% of the measured changes, within our bar of 50%. In crystalline β-Ga₂O₃ a spin resonance is put down to a hole that traps itself on one O, though that is disputed. r²SCAN's search found none there, which is a miss. HSE06's direct relaxation was added after that, and so doesn't count, but traps one, with its level 0.14 eV (3% of the gap) over the valence edge. HSE06's gap of amorphous InGaZnO₄ is 21% under measured ones, and DD-PBE0's and HISS's are 8 to 9% over.", "cell": {"atoms": "In12 Zn60 O78", "side_Å": 12.18, "film's_density_g/cm³": 5.92}, "site": "cell 5, site 73, an O that was chosen for having the largest share of its cell's highest filled level in r²SCAN", "that_O_in_the_perfect_film": {"its_metals_(and_how_many_O_each_has)": "Zn at 1.94 Å (4 O), Zn at 1.99 Å (4 O), Zn at 2.03 Å (5 O), Zn at 2.06 Å (5 O)", "Bader_charge_e": -1.28, "electron's_potential_energy_over_the_mean_at_O_eV": 0.46, "atoms_within_3.5_Å_of_it_xyz": "O 0.00 0.00 0.00; Zn -0.70 -1.23 1.33; Zn 0.36 1.20 1.54; Zn -0.19 0.68 -1.91; Zn 2.04 -0.25 -0.12; O 2.13 1.49 0.81; O -2.20 0.42 -1.88; O 2.08 0.49 -2.02; Zn -3.00 0.14 -0.07; O -2.46 -1.58 0.72; O -0.51 -0.02 3.00; O 2.06 -2.22 -0.37; O 0.30 2.63 -2.23"}, "cell's_gap_eV": {"r²SCAN": 1.04, "HSE06": 2.18, "DD-PBE0": 2.9, "HISS": 3.08, "HSE06, relaxed": 2.22}, "calculated_static_permittivity_in_the_correction": 12.1, "charges": [{"charge": "+2", "starting_structures": "44, of which 2 shared their charge with a band, or had no bond to hold it", "it_is": "a peroxide ion", "bonds": ["O–O at 1.530 Å"], "its_anions": [{"atom": "O", "its_metals_(and_how_many_O_each_has)": "Zn at 1.99 Å (4 O), Zn at 2.11 Å (5 O)", "Bader_charge_e": -0.69}, {"atom": "O", "its_metals_(and_how_many_O_each_has)": "Zn at 2.00 Å (4 O), Zn at 2.07 Å (5 O), Zn at 2.13 Å (5 O)", "Bader_charge_e": -0.74}], "from_the_chosen_site_Å": 1.62, "film's_change": {"furthest_move": "Zn by 0.92 Å", "move_over_0.5_Å": "2 Zn and 4 O", "bonds_broken": "1 In–O and 6 Zn–O", "bonds_made": "3 Zn–O"}, "atoms_within_3.5_Å_xyz": "O -0.54 0.53 0.11; O 0.54 -0.53 -0.11; Zn 1.39 1.36 -0.06; Zn -1.66 -0.05 1.65; Zn 0.85 -1.56 1.57; Zn 0.57 -1.26 -2.11; O 1.19 1.84 -1.97; O -1.43 -1.02 -2.44; O -0.82 -1.49 2.63; Zn -0.98 2.07 -2.16; Zn -0.33 2.39 2.05; O 1.16 2.90 1.03; O -3.33 -0.15 0.82; O 1.34 0.70 3.13; Zn 3.33 -1.05 0.02", "its_own_atoms'_wavenumbers_cm⁻¹": [788, 449, 398, 297, 232, 191], "formation_energy_eV": {"r²SCAN": 2.86, "HSE06": 3.22, "DD-PBE0": 3.86, "HISS": 4.06, "HSE06, relaxed": 3.24}, "of_which_the_images'_correction_in_r²SCAN_eV": 0.43}, {"charge": "+1", "starting_structures": "12, of which 12 spread the hole over many atoms", "no_form_in_r²SCAN": "r²SCAN found none here.", "the_hole_as_it_relaxed_in_HSE06_directly,_with_that_method's_lengths_and_spins": {"atoms_with_at_least_0.1_of_the_hole's_spin": [{"atom": "O", "its_metals_(and_how_many_O_each_has)": "Zn at 2.01 Å (4 O), Zn at 2.08 Å (4 O), Zn at 2.16 Å (5 O), Zn at 2.26 Å (5 O)", "spin": 0.65}], "from_the_chosen_site_Å": 0.06, "from_the_other_charges'_forms_Å": {"+2": 1.6}, "film's_change": {"furthest_move": "Zn by 0.20 Å"}, "formation_energy_eV": {"HSE06, relaxed": 1.99}}}], "levels_from_the_conduction_edge_eV": {"(+2/0)": {"r²SCAN": -1.43, "HSE06": -1.61, "DD-PBE0": -1.93, "HISS": -2.03, "HSE06, relaxed": -1.62}, "(+2/+1)": {"HSE06, relaxed": -1.25}, "(+1/0)": {"HSE06, relaxed": -1.99}}, "those_levels_over_the_valence_edge_eV": {"(+2/0)": {"r²SCAN": -0.39, "HSE06": 0.57, "DD-PBE0": 0.97, "HISS": 1.05, "HSE06, relaxed": 0.59}, "(+2/+1)": {"HSE06, relaxed": 0.96}, "(+1/0)": {"HSE06, relaxed": 0.23}}, "correlation_energy_U,_the_second_electron's_level_less_the_first's_eV": {"HSE06, relaxed": -0.74}, "notes": ["At charge +2, the film doesn't go back once the defect is undone, but in r²SCAN stays 0.14 eV over where it began.", "In r²SCAN the level (+2/0) is under the valence edge, so that charge's holes would rather be in the band."], "note_on_the_runs": "A run of rough relaxations has up to four, with the time of all and the steps of the longest.", "run_times": ["rough r²SCAN relaxations of a search, in our DFT code, 31 runs (150 atoms): 84 to 935 s each on 4 vCPUs (AMD EPYC, Intel Xeon).", "relaxations with a learned potential, and not DFT (150 atoms): 5 s on one shared H100.", "r²SCAN relaxation and single point, in our DFT code, 3 runs (150 atoms): 143 to 405 s each on 8 vCPUs (AMD EPYC).", "single points in HSE06, DD-PBE0, HISS, with the search for lower states, in our DFT code (150 atoms): 35 s on one H100.", "HSE06 relaxation and single point, in our DFT code, 2 runs (150 atoms): 30 to 48 s each on one H100.", "r²SCAN force constants by finite differences, in our DFT code, 2 runs (150 atoms): 193 to 301 s each on 8 vCPUs (AMD EPYC).", "rough r²SCAN relaxations of a search, in our DFT code (150 atoms): 45 s on 8 vCPUs (AMD EPYC).", "single points in HSE06, DD-PBE0, HISS, with the search for lower states, in our DFT code (150 atoms): 31 s on one H200.", "HSE06 relaxation and single point, in our DFT code (150 atoms): 16 s on one H200.", "single points in r²SCAN, HSE06, DD-PBE0, HISS, with the search for lower states, in our DFT code (150 atoms): 86 s on one H200.", "single points in HSE06, with the search for lower states, in our DFT code (150 atoms): 28 s on one H200."]}